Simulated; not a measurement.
{"formula": "YSb3S6", "space_group": "P2_1/m", "property": "band gap under pressure", "method": {"name": "r²SCAN+rVV10, from cells of slightly less and more volume with the shape and atoms relaxed, at 0 K", "program": "dft", "known_error": "In our tests of r²SCAN on nine mostly stiff crystals without moments, the gap's dE/d ln V was on average 1.0 eV from the measured one and its dE/dP 7 meV per GPa, though a soft crystal's error per GPa can be many times that."}, "notes": ["Its molecules, chains or layers are only weakly bound to one another, so the modulus, and any slope per GPa, is rough.", "The slopes leave out spin–orbit coupling, which can change them.", "The remaining notes are on the crystal's structure and ground state.", "Without spin–orbit coupling, a narrow gap in r²SCAN+rVV10 of a compound of Sb, Te, Hg or Tl can be too wide as well as too narrow."], "structure": {"cell": {"a": 11.206, "b": 3.812, "c": 11.558, "beta": 98.69}, "sites": [["Y", "2e", 0.1843, 0.25, 0.0234], ["Sb", "2e", 0.3364, 0.25, 0.4092], ["Sb", "2e", 0.5785, 0.25, 0.1653], ["Sb", "2e", 0.9799, 0.25, 0.7054], ["S", "2e", 0.1178, 0.25, 0.4405], ["S", "2e", 0.2724, 0.25, 0.7925], ["S", "2e", 0.6259, 0.25, 0.4471], ["S", "2e", 0.6236, 0.25, 0.9643], ["S", "2e", 0.793, 0.25, 0.7915], ["S", "2e", 0.9573, 0.25, 0.1101]], "relaxed_in": "r²SCAN+rVV10", "starting_structure": "a calculated one from the Alexandria database"}, "values": {"gap_slope_with_pressure_meV_per_GPa": -77.4, "gap_slope_with_log_volume_eV": 2.44, "least_direct_gap_slope_with_log_volume_eV": 2.26, "hydrostatic_bulk_modulus_GPa": 31.5}, "ground_state": {"method": "r²SCAN+rVV10", "program": "dft", "energy_above_hull_meV_per_atom": 4, "band_gap_eV": 1.06, "band_gap_with_spin_orbit_eV": 1.04, "magnetic_order": "none"}, "notes_on_the_results": {"notes": ["With 2% less and more volume (steps of 0.02 in ln V), and the shape and atoms relaxed, the pressure changes by +0.69 and −0.57 GPa, which is a bulk modulus of 31.5 GPa. Each 1% of volume changes a by 0.41%, b by 0.10% and c by 0.52%, and the angles too.", "The r²SCAN+rVV10 gap changes by −51 meV when squeezed and by +47 meV when stretched, so dE/d ln V is 2.44 eV and dE/dP is −77.4 meV per GPa.", "The least direct gap changes by −47 meV when squeezed and by +43 meV when stretched, so its dE/d ln V is 2.26 eV and its dE/dP is −71.6 meV per GPa."]}, "run_times": {"this_property": ["r²SCAN+rVV10 relaxation in a fixed cell, 7 runs (20 atoms, 90 k-points): from 23 s (4 steps) to 51 s (7 steps) on 16 vCPUs (AMD EPYC), summing to 4.4 min.", "r²SCAN+rVV10 single point with band energies, 3 runs (20 atoms, 20 k-points, bands at 31 k-points): 9 to 11 s each on 16 vCPUs (AMD EPYC), summing to 30 s.", "Together these used 79 vCPU-minutes."]}}